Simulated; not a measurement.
{"formula": "Ca5Si3", "space_group": "I4/mcm", "property": "Seebeck coefficient against doping and temperature", "of": {"carriers": "holes"}, "method": {"name": "Boltzmann equation at a constant relaxation time, on HSE06's bands with spin–orbit coupling, as our own script fitted them to its levels and r²SCAN's", "program": "The DFT code and BoltzTraP2 26.3.1", "known_error": "In our tests on five undoped semimetals at 300 K, it had the wrong sign in two, and missed the measured coefficients by 8 to 79 μV/K, while it gave another, Fe₂VAl, a false gap of about 1 eV. In later tests with the DFT code on ScAs and WSi₂, whose bands overlap by over 1 eV, it had the right signs, and missed their small coefficients by up to 7 μV/K. Our only test on a doped crystal whose bands overlap by over 0.1 eV in r²SCAN was Cu₃SbSe₄, which is really a semiconductor, and there it missed measured coefficients by up to 370 μV/K."}, "notes": ["BoltzTraP2 interpolated the bands from 319 k-points that symmetry leaves distinct, and misses further points near the edges by about 2 meV.", "Each mass is that of one parabolic band with as many holes and the same conductivity or Seebeck coefficient. Those are of the holes alone, and count the undoped crystal's own among them.", "The values without an axis are for grains of all orientations side by side.", "While one sign of carrier conducts, the coefficient depends on how the relaxation time changes with energy, and not on its length. The second set of values has scattering in proportion to the density of states, which in doped crystals missed measurements by more, nearly always falling short, and sometimes had the wrong sign. Among undoped semimetals it had the measured sign in CoSi, NbP, NbAs, TaAs and ScAs, but on r²SCAN's bands not in Fe₂VAl.", "Doping only moves the Fermi level in the static crystal's bands, which is crude at 10²¹ per cm³. Phonon drag and polarons are left out, and whether the crystal can be so doped or so heated isn't calculated."], "caution": "Some of these results are doubtful; see the notes after them.", "structure": {"cell": {"a": 7.644, "c": 14.757}, "sites": [["Ca", "4c", 0, 0, 0], ["Ca", "16l", 0.181, 0.681, 0.1391], ["Si", "4a", 0, 0, 0.25], ["Si", "8h", 0.3879, 0.8879, 0]], "relaxed_in": "r²SCAN", "starting_structure": "a measured one from the Crystallography Open Database"}, "values": {"net_doping_per_cm3": [1e+18, 1e+19, 1e+20, 1e+21], "seebeck_coefficient_microvolt_per_K": {"300 K": [13, 16, 38, 59], "600 K": [-9, -8, 8, 74], "900 K": [-28, -27, -17, 55]}, "seebeck_coefficient_with_scattering_by_density_of_states_microvolt_per_K": {"300 K": [-91, -92, -102, -57], "600 K": [-64, -65, -76, -112], "900 K": [-54, -54, -60, -94]}, "seebeck_coefficient_by_axis_microvolt_per_K": {"a": {"300 K": [-13, -11, 9, 63], "600 K": [-37, -35, -23, 57], "900 K": [-56, -55, -48, 25]}, "c": {"300 K": [67, 70, 85, 54], "600 K": [59, 61, 75, 96], "900 K": [57, 58, 68, 106]}}, "conductivity_over_relaxation_time_1e18_per_ohm_m_s": {"300 K": [11, 11, 12, 24], "600 K": [16, 16, 16, 21], "900 K": [21, 21, 20, 22]}, "conductivity_over_relaxation_time_by_axis_1e18_per_ohm_m_s": {"a": {"300 K": [11, 11, 11, 19], "600 K": [17, 17, 16, 18], "900 K": [24, 23, 23, 21]}, "c": {"300 K": [11, 11, 14, 34], "600 K": [14, 14, 15, 27], "900 K": [16, 16, 16, 25]}}, "undoped_seebeck_coefficient_microvolt_per_K": {"300 K": 13, "600 K": -9, "900 K": -28}, "undoped_seebeck_coefficient_with_scattering_by_density_of_states_microvolt_per_K": {"300 K": -90, "600 K": -64, "900 K": -54}, "undoped_seebeck_coefficient_by_axis_microvolt_per_K": {"a": {"300 K": -14, "600 K": -37, "900 K": -56}, "c": {"300 K": 67, "600 K": 59, "900 K": 57}}, "undoped_conductivity_over_relaxation_time_1e18_per_ohm_m_s": {"300 K": 11, "600 K": 16, "900 K": 21}, "undoped_conductivity_over_relaxation_time_by_axis_1e18_per_ohm_m_s": {"a": {"300 K": 11, "600 K": 17, "900 K": 24}, "c": {"300 K": 11, "600 K": 14, "900 K": 16}}, "undoped_carriers_of_each_sign_per_cm3": {"300 K": 1e+20, "600 K": 1.8e+20, "900 K": 3e+20}, "fermi_level_below_the_valence_band_top_eV": {"300 K": [0.01, 0.01, 0.03, 0.11], "600 K": [-0.03, -0.03, -0.02, 0.08], "900 K": [-0.08, -0.08, -0.07, 0.03]}, "conductivity_mass_in_electron_masses": {"300 K": [0.93, 0.93, 0.95, 1.3], "600 K": [1.5, 1.5, 1.5, 1.8], "900 K": [2.1, 2.1, 2.1, 2.3]}, "seebeck_mass_in_electron_masses": {"300 K": [2.7, 2.7, 2.7, 2.7], "600 K": [2.9, 2.9, 2.9, 2.9], "900 K": [3.0, 3.0, 3.0, 3.0]}, "highest_power_factor_over_relaxation_time_1e10_W_per_m_K2_s": {"300 K": 8.5, "600 K": 11, "900 K": 6.7}, "doping_at_that_power_factor_per_cm3": {"300 K": 9e+20, "600 K": 1e+21, "900 K": 1e+21}, "seebeck_coefficient_at_that_power_factor_microvolt_per_K": {"300 K": 62, "600 K": 74, "900 K": 55}, "overlap_of_these_bands_eV": 0.15}, "ground_state": {"method": "r²SCAN", "program": "dft", "energy_above_hull_meV_per_atom": 0, "magnetic_order": "none"}, "notes_on_the_results": {"notes": ["The bands are r²SCAN's, corrected by a fit to HSE06's own levels at 47 k-points. Near the edges the fit misses a point that is left out of it by about 17 meV, on average.", "The bands have an overlap of 0.15 eV, against an overlap of 0.15 eV in r²SCAN with spin–orbit coupling. A narrow gap or an overlap can change much with the method, and these results with it.", "Within 0.3 eV of their top, the valence bands have maxima at a point near k = (0.33, 0, 0) (4 valleys), at the zone-boundary point k = (0.5, 0.5, 0) (2 valleys, 0.10 eV lower) and at the zone-boundary point k = (0.5, 0.5, 0) (2 valleys, 0.24 eV lower). Here k is in the reciprocal axes of the conventional cell. Near the valence band's top the fit misses one of HSE06's own levels by 39 meV, so a valley there may be only the fit's, and the holes' masses and coefficients may be well off. Valleys with a barrier of under 15 meV between them count as one.", "If the real crystal has a gap, even HSE06 may leave it too narrow or closed, since the structure was relaxed without one, which can move the bonds that set it.", "The undoped crystal's own electrons and holes change the coefficient by 10 μV/K or more up to 10²¹ per cm³ at 300 K, up to 10²¹ at 600 K and up to 10²¹ at 900 K, and the second set's often at heavier doping and lower temperature too. Those values, of which some even have their sign reversed, hang on the overlap, and on giving electrons and holes the same relaxation time.", "The undoped values hang on the overlap, and the coefficient above all on the assumption that electrons and holes have the same relaxation time. At 300 K the two sets disagree even in its sign, so the bands alone don't settle it.", "The highest power factor is sought among the dopings of 10¹⁷ to 10²¹ per cm³ that give the coefficient the carriers' own sign, and leave the Fermi level within 0.5 eV of the overlap. At 600 and 900 K it is still rising at one of those limits. At 300, 600 and 900 K its coefficient is under 100 μV/K in size, so the carriers' own conduction of heat would leave a poor thermoelectric."]}, "run_times": {"this_property": ["r²SCAN+SOC single point with band energies, 9 runs (16 atoms, 147 k-points): from 17 s (bands at 5 k-points) to 66 s (bands at 100 k-points) on 16 vCPUs (AMD EPYC), summing to 5.5 min.", "Gaussian-process model of a hybrid's correction to the bands, 4 runs: 2 to 3 s each on 4 vCPUs (AMD EPYC), summing to 11 s.", "HSE06+SOC single point with band energies, 4 runs (16 atoms, 16 k-points, light settings): from 7.5 min to 11 min (both of those: bands at 9 k-points) on 32 vCPUs (AMD EPYC), summing to 40 min.", "BoltzTraP2, band interpolation and Boltzmann transport (16 atoms, 10 bands, 319 irreducible k-points): 10 s on 4 vCPUs (AMD EPYC).", "BoltzTraP2, band interpolation and search for valleys (16 atoms, 10 bands, 319 irreducible k-points): 8 s on 4 vCPUs (AMD EPYC).", "Together these used 23 vCPU-hours."]}}